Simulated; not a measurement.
{"formula": "Ba3SrNb2O9", "space_group": "P6_3/mmc", "property": "orbital make-up of the electronic states", "method": {"name": "r²SCAN, with Löwdin's projections of the states", "program": "our DFT code", "known_error": "In our tests on 61 crystals, our DFT code and VASP agreed within 0.05 eV on a centre and 1 point on a share nine times in ten, but another choice of orbitals often changes a share by 10 to 60% of itself, and typically moves a centre by 0.1 eV, or by 0.3 for an early metal's d and 0.7 for a metal's p."}, "notes": ["Our DFT code projects the states on free atoms' orbitals, made orthogonal by Löwdin's method, and our own script averages over energy, so counts and shares are approximate.", "A shell's centre is the mean energy of the middle 80% of its filled states, over all its element's atoms, and its marks are the means around their 10% and 90% points. Its count includes its share of the bonds, so a formally empty shell has one too.", "What a shell has below the lowest energy that is counted, as in the 2s bands of N, O and F, is left out, so its count can be short.", "Energies are from the valence-band top, and states are counted down to −12 eV, or −17 for Ba 5p. A shell may have gaps between its marks, so its centre is a mean and needn't be a level. Weight in a distant band can pull a mark far out, and the centre too.", "The shares of the highest filled and the lowest empty state are means over any states that are degenerate with them. Those within 0.3 eV can differ, since a flatter band nearby can outweigh that state.", "The rest of the states lies in shells that aren't named, such as most elements' outer s, or in no orbital, as between the atoms. Most metals' empty p shells aren't projected on, so their neighbours' counts and shares take in part of that weight.", "The empty d shells of Ba and Sr are projected on for the shares, and not for the counts.", "The d shells of Ba and Sr are wide enough to take in part of the neighbours' states, so their weight in the filled states can be too high.", "These states are calculated without spin–orbit coupling, which would split Ba 5p.", "The remaining notes are on the crystal's structure and ground state.", "A real form can lie above another if it is made at high pressure or temperature. DFT can also misrank two forms, as r²SCAN puts rutile above anatase, and hcp Co above bcc.", "In a wide-gap oxide of Ti, V, Nb, Ta, Mo or W, the gap in r²SCAN is typically 0 to 15% below the measured edge of absorption, by our tests."], "structure": {"cell": {"a": 6.022, "c": 15.871}, "sites": [["Ba", "2b", 0, 0, 0.25], ["Ba", "4f", "1/3", "2/3", 0.1257], ["Sr", "2a", 0, 0, 0], ["Nb", "4f", "1/3", "2/3", 0.6559], ["O", "6h", 0.5167, 0.0334, 0.25], ["O", "12k", 0.1728, 0.3456, 0.6026]], "relaxed_in": "r²SCAN", "starting_structure": "a calculated one from the Materials Project"}, "values": {"filled_shells": {"Ba 5p": {"electrons_per_atom": 5.9, "centre_eV": -11.07, "lower_mark_eV": -11.4, "upper_mark_eV": -10.4}, "Nb 4d": {"electrons_per_atom": 2.6, "centre_eV": -3.27, "lower_mark_eV": -3.8, "upper_mark_eV": -2.5}, "O 2p": {"electrons_per_atom": 5.1, "centre_eV": -1.82, "lower_mark_eV": -3.5, "upper_mark_eV": -0.5}}, "shares_within_0.3_eV_of_the_valence_band_top_percent": {"O 2p": 95, "Ba 5d": 2, "the rest": 2}, "shares_within_0.3_eV_of_the_conduction_band_bottom_percent": {"Nb 4d": 55, "O 2p": 18, "Ba 5d": 14, "Sr 4d": 7, "the rest": 6}, "shares_of_the_highest_filled_state_percent": {"O 2p": 99, "the rest": 1}, "shares_of_the_lowest_empty_state_percent": {"Nb 4d": 55, "O 2p": 23, "Ba 5d": 10, "Sr 4d": 4, "the rest": 8}}, "ground_state": {"method": "r²SCAN", "program": "our DFT code", "energy_above_hull_meV_per_atom": 13, "magnetic_order": "none"}, "notes_on_the_results": {"notes": ["The highest energy at which Ba 5p holds most of the states is −10.61 eV, and the next band begins 6.65 eV above that.", "The remaining notes are on the crystal's structure and ground state.", "The crystal lies 13 meV per atom above another structure of this formula, a measured one (COD 2020161) in space group P6_3/m."]}, "run_times": {"this_property": ["Our DFT code, r²SCAN single point with density of states, 2 runs (30 atoms, 75 k-points, 484-point k-mesh for the density of states): 27 to 36 s each on 16 vCPUs (AMD EPYC).", "Of these, the runs added for the analysis of the shells (methods run: r²SCAN) used 9.6 vCPU-minutes.", "Of these, the runs added for the analysis of the band edges (methods run: r²SCAN) used 7.2 vCPU-minutes.", "A calculation may also rest on runs that weren't added for it."]}}